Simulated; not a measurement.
{"formula": "Cs2KEuF6", "space_group": "Fm-3m", "property": "magnetic ground state among collinear orders", "method": {"name": "r²SCAN", "program": "dft", "known_error": "On compounds whose moments are Eu's in our tests, it told rightly whether a magnet has a net moment or is an antiferromagnet in 40 of 65, gave a net moment to 25 of the 51 antiferromagnets, and gave moments to all 6 that have no magnetic order. Its competing phases and elements may have used any of our builds. Put on one zero, their energies agreed within 0.13 meV per atom in nine of ten, but about one magnetic run in fifty ended in another state."}, "notes": ["The moments are spins alone, and a site's is that within a sphere whose radius is about 0.4 of its atom's shortest bond.", "r²SCAN puts Eu's filled 4f levels too high, which narrows the gap of a compound of divalent Eu or closes it, and its volume can be 5% too small. It also binds trivalent Eu too weakly, by about 0.6 eV for each Eu atom beyond its usual error, in our test against measurement.", "Beside the open 4f shell of trivalent Ce, Eu or Yb, the gap in r²SCAN usually opens at the 4f levels, and was 4 to 8 times too narrow in our tests on five oxides."], "caution": "Some of these results are doubtful; see the notes after them.", "structure": {"cell": {"a": 9.531}, "sites": [["Cs", "8c", 0.25, 0.25, 0.25], ["K", "4a", 0, 0, 0], ["Eu", "4b", 0.5, 0.5, 0.5], ["F", "24e", 0.2672, 0, 0]], "relaxed_in": "r²SCAN", "starting_structure": "a calculated one from the Alexandria database"}, "values": {"magnetic_order": "ferromagnetic", "kind_of_order_is_decided_in_this_method": false, "net_moment_μB_per_formula_unit": 6.0, "magnetisation_T": 0.32, "site_moments_μB": {"Eu": 5.87}}, "ground_state": {"method": "r²SCAN", "program": "dft", "energy_above_hull_meV_per_atom": 0}, "notes_on_the_results": {"notes": ["The lowest orders that were compared lie within 1 meV per magnetic atom of each other, so in this method the crystal would order only below about 10 K, if at all, unless other pairs of spins couple more strongly.", "Its Eu has a moment of about 6 μB, which marks it as trivalent, or nearly so. The real trivalent ion has no moment in its ground state, since its orbital moment, which is left out here, cancels its spin. r²SCAN also puts its one empty majority-spin 4f level at or just above the Fermi level, which closes any real gap or makes it far too narrow.", "The magnetic order is undecided, since the lowest states are too close to rank with confidence. One of them has opposed spins and no net moment, and the values are for another.", "This is the lowest state found from 11 collinear starts. With the two compared states relaxed and with the full k-points, the best other state, in which the share of Eu–Eu pairs that are opposed is 2/3 at 6.73 Å, lies within 0.1 meV per Eu of it.", "Parallel spins gain 411 meV per Eu on leaving the crystal's symmetry, under which the electrons share a degenerate level's orbitals equally. That comes from filling some of those orbitals rather than others, together with the distortion, and mostly from the filling if the atoms hardly move.", "Spin–orbit coupling, which the search of orders leaves out, splits an f shell's levels by itself, so the real crystal may gain nothing by distorting.", "A distortion to a lower symmetry strains the crystal by up to 0.3% and shifts atoms by up to 0.05 Å, which is averaged out in the structure that is given."]}}